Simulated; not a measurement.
{"formula": "LiGdAu2", "space_group": "P6_3/mmc", "property": "Mössbauer parameters", "of": {"nucleus": "197Au"}, "method": {"name": "r²SCAN", "program": "dft", "known_error": "Those of linear gold(I) were 11 to 38% too small, and those of square-planar gold(III) up to 1.9 mm/s off, most of all where the measured one is near zero. These runs use the DFT code's usual PAW data, as the ground state did."}, "notes": ["The hyperfine field rests on the calculated magnetic order, leaves out its orbital and dipolar parts, which can be as large, and isn't given as a value. It has hardly been tested at this nucleus, and may be several times off.", "Spin–orbit coupling is left out, which can move the gradients at and beside Gd and Au. In our tests it moved some heavy elements' by next to nothing, and Bi's in Bi₂Se₃ by over half.", "The gradients are those of the magnetic state, whose order, uneven filling of the orbitals or slight distortion can give a site a gradient or an asymmetry that the structure's symmetry forbids.", "The line was fitted to shifts from −1.47 to +2.45 mm/s, so one outside that range may be further off.", "The remaining notes are on the crystal's structure and ground state.", "r²SCAN can choose the wrong magnetic order in a metal."], "caution": "The crystal's structure or ground state is in some doubt; see the notes after the results.", "structure": {"cell": {"a": 4.528, "c": 9.196}, "sites": [["Li", "2a", 0, 0, 0], ["Gd", "2c", "1/3", "2/3", 0.25], ["Au", "4f", "1/3", "2/3", 0.5824]], "relaxed_in": "r²SCAN", "starting_structure": "a guess, made by putting other elements into another crystal's structure, and relaxing or resizing it with learned potentials"}, "values": {"sites": {"Au": {"isomer_shift_mm_per_s": null, "quadrupole_splitting_mm_per_s": -0.63, "Vzz_1e21_V_per_m2": -5.9, "asymmetry": 0.14, "Vzz_axis": "along c", "contact_hyperfine_field_T": null}}}, "ground_state": {"method": "r²SCAN", "program": "dft", "energy_above_hull_meV_per_atom": 0, "magnetic_order": "antiferromagnetic"}, "notes_on_the_results": {"notes": ["The parameters are for atoms at rest. Velocities are for the γ ray of 77.3 keV. The splitting has the sign of eQVzz, for the ground level's tabulated quadrupole moment Q of +547 mb (Stone, IAEA, INDC(NDS)-0833, 2021).", "At Au the isomer shift comes out as +5.75 mm/s.", "At Au, a coarser mesh of k-points changes the quadrupole splitting by 0.03 mm/s.", "At Au the calculation gives a contact hyperfine field of size 0.6 T.", "By Löwdin's projections in the DFT code, Au's d orbitals hold 9.66 electrons, and dxy + dx²−y² − (dxz + dyz)/2 − dz² is +0.02, with z along the axis of Vzz. These counts move charge from anions to cations, so they compare only between sites with like neighbours, and to about 0.03 electron. A positive imbalance makes Vzz more positive, but uneven p orbitals, which aren't counted, often outweigh it.", "The isomer shift is against a source in Pt, from the density at the nucleus by a straight line that is fitted to the measured shifts of 12 sites. It misses those by nearly a fifth of their range, so the shift isn't given as a value.", "The remaining notes are on the crystal's structure and ground state.", "Learned potentials relaxed some other structures of this formula and put them higher, and DFT didn't calculate them, so one may still be lower.", "In its magnetic order, a distortion strains the crystal by up to 0.2%, which is averaged out in the structure that is given."]}, "run_times": {"this_property": ["r²SCAN single point with electric field gradients (16 atoms, 588 k-points, spin-polarised): 2.5 min on 16 vCPUs (Intel Xeon).", "r²SCAN single point with electric field gradients on a coarser k-mesh as a check (16 atoms, 280 k-points, spin-polarised): 94 s on 16 vCPUs (Intel Xeon).", "r²SCAN single point (16 atoms, 432 k-points, spin-polarised): 1.7 min on 16 vCPUs (Intel Xeon).", "Together these used 92 vCPU-minutes."]}}